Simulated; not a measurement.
{"material": "amorphous Ge₁₉Se₇₂S₉", "nominal_atomic_percent": {"Ge": 19.0, "S": 9.0, "Se": 72.0}, "how_its_cells_were_made": "A learned potential (a NEP) cooled 6 melts of about 100 atoms (starting temperature 1200 K) at 0.7 K/ps, under 0.3 GPa, and another, PET-MAD, annealed them. VASP, in r²SCAN+rVV10 without spin, then relaxed each glass's atoms and volume at 0 K. The melts were cooled under a load, which was chosen to bring six trial glasses near their measured densities. So fast a quench leaves more disorder than a real glass has, and the composition may really crystallise or unmix.", "cells": 6, "density": {"method": "The volume that VASP's r²SCAN+rVV10 gave after the learned potential's quench.", "known_error": "It was about 4% under the measured density in 32 chalcogenide glasses and films.", "g_per_cm3": 4.0}, "thermal_conductivity": {"method": "Calculated by the harmonic theory of Allen and Feldman, in r²SCAN+rVV10 without spin, by our plane-wave PAW DFT code. That relaxed each cell's atoms again at its volume, to 0.003 eV/Å, and found its force constants by perturbation theory, at 300 eV and Γ. They were interpolated to 4×4×4 wavevectors, with the long-ranged forces of the Born charges. A mode's diffusivity sums its couplings to the others by the heat flux, and we gave that sum's delta function a Gaussian's standard deviation of 0.39 to 0.4 meV, which is four spacings of the lower half of the modes. The modes have Bose–Einstein statistics, and the structure is frozen at every temperature. Anharmonicity, the long free paths of sound waves, any electrons' heat and a film's interfaces are left out.", "known_error": "It usually reads low, and it failed its check on changes. For about 35 chalcogenide glasses and films at room temperature, it gave a median of about 0.75 of the measured value, and 0.6 to 1.15 for eight in ten. Most bulk selenides read about 0.7, as did Ge₂Sb₂Te₅, the best-measured film, while one laboratory's films and two Te-rich glasses mostly read high. It followed the changes among bulk Ge–Ga–Se glasses, but among like tellurides it did worse than assuming none. Other temperatures are unchecked, and many such glasses soften or crystallise below 600 K.", "numerical_tests": "In tests on about ten chalcogenide cells, another k-point moved the value at 300 K by up to 4%, and the recommended 500 eV by about 1% at most. Leaving out the Born charges' forces lowered it by 2 to 6%. VASP's force constants, with our own sum, gave 7% more in one cell. Twice the atoms moved GeSe₂'s by −1 ± 3%.", "cautions": ["Some of these results are doubtful; see the notes after them."], "at_300_k_w_per_m_k": 0.134, "its_standard_error_over_the_cells": 0.002, "by_cell_at_300_k_w_per_m_k": {"1": 0.13, "2": 0.139, "3": 0.129, "4": 0.135, "5": 0.132, "6": 0.142}, "thermal_diffusivity_at_300_k_mm2_per_s": 0.106, "by_temperature_w_per_m_k": {"100 K": 0.122, "150 K": 0.129, "200 K": 0.132, "250 K": 0.134, "300 K": 0.134, "400 K": 0.135, "500 K": 0.136, "600 K": 0.136}, "notes_on_the_results": {"cautions": ["In cell 4, some interpolated modes away from Γ are imaginary, and are left out."]}}, "minimum_thermal_conductivity": {"method": "Cahill and Pohl's formula, for comparison, with the speeds of sound from Voigt's averages of VASP's r²SCAN+rVV10 elastic constants. For those a learned potential proposed how the ions follow a strain.", "known_error": "It reads high. For about 35 chalcogenides, the value at 300 K was a median 1.3 times the measured one, and 1.1 to 2.1 for eight in ten. Such cells' Young's moduli average about 14% under the measured ones, so the speeds are probably a little low.", "longitudinal_and_transverse_speeds_km_per_s": [2.04, 1.09], "at_300_k_w_per_m_k": 0.24, "at_high_temperature_w_per_m_k": 0.24}, "thermodynamics": {"method": "Our harmonic sums over the same r²SCAN+rVV10 modes of our DFT code, at constant volume.", "known_error": "They weren't checked against measurements. They leave out anharmonicity, expansion, the glass transition and the configurational entropy.", "heat_capacity_j_per_g_k": {"100 K": 0.225, "150 K": 0.272, "200 K": 0.296, "250 K": 0.31, "300 K": 0.318, "400 K": 0.327, "500 K": 0.331, "600 K": 0.334}, "vibrational_entropy_at_300_k_j_per_k_and_mole_of_atoms": 40.7, "zero_point_energy_mev_per_atom": 28.9}, "vibrations": {"method": "Our sums over the same harmonic r²SCAN+rVV10 modes and Allen–Feldman diffusivities of our DFT code, with the cells pooled. A participation ratio is 1 where all atoms share a mode's energy equally.", "known_error": "They weren't checked against measurements. In four cells of various glasses, VASP's wavenumbers agreed within about 5 cm⁻¹ (root mean square). So small a cell describes the lowest band poorly, and overstates a localised mode's participation ratio.", "columns": ["per cent of the modes", "their mean diffusivity in mm²/s", "per cent of the conductivity at 300 K", "their mean participation ratio at Γ", "per cent of the infrared intensity at Γ, by the Born charges of every cell"], "by_wavenumber_per_cm": {"0 to 50": [18.1, 0.272, 49.5, 0.44, 0.7], "50 to 100": [23.8, 0.145, 34.5, 0.42, 3.2], "100 to 150": [15.5, 0.064, 9.7, 0.29, 4.6], "150 to 200": [5.5, 0.012, 0.6, 0.09, 2.7], "200 to 250": [10.5, 0.012, 1.2, 0.09, 17.3], "250 to 300": [17.8, 0.025, 3.9, 0.14, 39.6], "300 to 350": [4.0, 0.012, 0.4, 0.07, 11.0], "350 to 400": [4.1, 0.006, 0.2, 0.03, 18.9], "400 to 450": [0.6, 0.004, 0.0, 0.03, 2.0], "450 to 500": [0.1, 0.0, 0.0, 0.02, 0.1]}}, "dielectric_response": {"method": "Perturbation theory in r²SCAN+rVV10 by our DFT code, on one shifted k-point, with the ions' part from the harmonic modes at Γ. One soft mode can dominate that part in a cell, so these are medians over every cell.", "known_error": "These weren't checked against measurements, and defect levels in a quenched cell's gap can inflate them. In 99 chalcogenide cells the electronic constant was a median 6% above that of a method in VASP, and the static one 9%.", "electronic_dielectric_constant": 6.21, "static_dielectric_constant": 7.69, "mean_born_charges_e": {"Ge": 2.4, "S": -1.26, "Se": -0.48}}, "run_times": ["r²SCAN+rVV10 relaxation, perturbation theory with a field and Allen–Feldman sums in our DFT code, 6 runs (100 atoms): 1,029 to 1,316 s each on 16 vCPUs (AMD EPYC, Intel Xeon)."]}